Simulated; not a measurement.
{"formula": "BaZn2GaSn", "space_group": "I4mm", "property": "electric field gradients and quadrupole couplings", "method": {"name": "r²SCAN", "program": "dft", "known_error": "In our tests on 74 crystals, 83 quadrupole couplings of various elements lay typically 10% from the measured ones, and within 25% four times in five, though small ones can be far off."}, "notes": ["The gradients are for atoms at rest. Vzz is the tensor's principal value of largest size. A coupling is the size of eQVzz/h, for the isotope's tabulated quadrupole moment Q (Stone, IAEA, INDC(NDS)-0833, 2021).", "Spin–orbit coupling is left out, which can move the gradients at and beside Sn. In our tests it moved some heavy elements' by next to nothing, and Bi's in Bi₂Se₃ by over half."], "caution": "Some of these results are doubtful; see the notes after them.", "structure": {"cell": {"a": 4.603, "c": 11.23}, "sites": [["Ba", "2a", 0, 0, 0], ["Zn", "4b", 0, 0.5, 0.2341], ["Ga", "2a", 0, 0, 0.6216], ["Sn", "2a", 0, 0, 0.3714]], "relaxed_in": "r²SCAN", "starting_structure": "a calculated one from the Open Quantum Materials Database"}, "values": {"sites": {"Ba": {"Vzz_1e21_V_per_m2": 4.11, "asymmetry": 0.0, "isotope": "137Ba", "quadrupole_coupling_size_MHz": 23.5, "highest_NQR_line_MHz": 11.7}, "Zn": {"Vzz_1e21_V_per_m2": -2.84, "asymmetry": 0.28, "isotope": "67Zn", "quadrupole_coupling_size_MHz": 8.39, "highest_NQR_line_MHz": 2.48}, "Ga": {"Vzz_1e21_V_per_m2": 3.64, "asymmetry": 0.0, "Vzz_axis": "along c (towards a neighbouring Sn)", "isotope": "69Ga", "quadrupole_coupling_size_MHz": 15.1, "highest_NQR_line_MHz": 7.53}, "Sn": {"Vzz_1e21_V_per_m2": 4.76, "asymmetry": 0.0}}}, "ground_state": {"method": "r²SCAN", "program": "dft", "energy_above_hull_meV_per_atom": 26, "magnetic_order": "none"}, "notes_on_the_results": {"notes": ["By Löwdin's projections, Ga's p orbital along the axis of Vzz holds 0.80 electrons, and the two across it 0.98 each on average. These counts move charge from anions to cations, so they compare only between sites with like neighbours, and to about 0.03 electron. In our tests an imbalance of under 0.2 electron followed the gradient poorly.", "At Ba, Zn and Sn, a coarser mesh of k-points may change the gradient by up to a quarter, or by 0.04 × 10²¹ V/m² where it is small."]}, "run_times": {"this_property": ["r²SCAN single point with electric field gradients (5 atoms, 3,888 k-points): 17 s on 16 vCPUs (AMD EPYC).", "r²SCAN single point with electric field gradients (5 atoms, 1,600 k-points): 33 s on 4 vCPUs (AMD EPYC).", "r²SCAN single point (5 atoms, 864 k-points): 35 s on 4 vCPUs (AMD EPYC).", "Together these used 9.1 vCPU-minutes."]}}